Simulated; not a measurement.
{"formula": "ZnGe2F6", "space_group": "C2/c", "property": "orbital make-up of the electronic states", "method": {"name": "r²SCAN, with Löwdin's projections of the states", "program": "our DFT code", "known_error": "In our tests on 61 crystals, our DFT code and VASP agreed within 0.05 eV on a centre and 1 point on a share nine times in ten, but another choice of orbitals often changes a share by 10 to 60% of itself, and typically moves a centre by 0.1 eV, or by 0.3 for an early metal's d and 0.7 for a metal's p."}, "notes": ["Our DFT code projects the states on free atoms' orbitals, made orthogonal by Löwdin's method, and our own script averages over energy, so counts and shares are approximate.", "A shell's centre is the mean energy of the middle 80% of its filled states, over all its element's atoms, and its marks are the means around their 10% and 90% points. Its count includes its share of the bonds, so a formally empty shell has one too.", "What a shell has below the lowest energy that is counted, as in the 2s bands of N, O and F, is left out, so its count can be short.", "In our tests against measurement (in arXiv:1505.05245 and arXiv:2007.11150), r²SCAN put the d states of Zn and Cd 1.6 to 3.2 eV too high.", "Energies are from the valence-band top, and states are counted down to −12 eV, or −17 for Zn 3d and Ge 4s. A shell may have gaps between its marks, so its centre is a mean and needn't be a level. Weight in a distant band can pull a mark far out, and the centre too.", "The shares of the highest filled and the lowest empty state are means over any states that are degenerate with them. Those within 0.3 eV can differ, since a flatter band nearby can outweigh that state.", "The rest of the states lies in shells that aren't named, such as most elements' outer s, or in no orbital, as between the atoms. Most metals' empty p shells aren't projected on, so their neighbours' counts and shares take in part of that weight.", "The remaining notes are on the crystal's structure and ground state.", "The gap of a halide in r²SCAN is typically 25 to 35% too narrow, by our tests."], "values": {"filled_shells": {"Zn 3d": {"electrons_per_atom": 10.0, "centre_eV": -4.05, "lower_mark_eV": -5.6, "upper_mark_eV": -2.2}, "Ge 4s": {"electrons_per_atom": 1.7, "centre_eV": -3.72, "lower_mark_eV": -8.0, "upper_mark_eV": -0.1}, "Ge 4p": {"electrons_per_atom": 0.9, "centre_eV": -3.46, "lower_mark_eV": -5.7, "upper_mark_eV": -0.2}, "F 2p": {"electrons_per_atom": 5.6, "centre_eV": -3.87, "lower_mark_eV": -6.2, "upper_mark_eV": -2.1}}, "shares_within_0.3_eV_of_the_valence_band_top_percent": {"Ge 4s": 40, "F 2p": 39, "Ge 4p": 17, "Zn 3d": 3, "the rest": 1}, "shares_within_0.3_eV_of_the_conduction_band_bottom_percent": {"Ge 4p": 65, "F 2p": 9, "Ge 4s": 2, "the rest": 23}, "shares_of_the_highest_filled_state_percent": {"Ge 4s": 39, "F 2p": 38, "Ge 4p": 18, "Zn 3d": 3, "the rest": 1}, "shares_of_the_lowest_empty_state_percent": {"Ge 4p": 58, "F 2p": 12, "the rest": 30}}, "structure": {"cell": {"a": 9.24, "b": 11.02, "c": 5.406, "beta": 104.39}, "sites": [["Zn", "4e", 0, 0.07, 0.25], ["Ge", "8f", 0.1536, 0.3712, 0.145], ["F", "8f", 0.1011, 0.3731, 0.4565], ["F", "8f", 0.1196, 0.0631, 0.6118], ["F", "8f", 0.139, 0.2014, 0.1584]], "relaxed_in": "r²SCAN", "starting_structure": "a calculated one from the Alexandria database"}, "ground_state": {"method": "r²SCAN", "program": "our DFT code", "energy_above_hull_meV_per_atom": 111, "magnetic_order": "none"}, "run_times": {"this_property": ["Our DFT code, r²SCAN single point with density of states (18 atoms, 80 k-points, 704-point k-mesh for the density of states): 29 s on 16 vCPUs (AMD EPYC)."]}}